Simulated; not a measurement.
{"formula": "Sr2Co(PO4)2", "space_group": "P2_1/c", "property": "surface energy and band edges", "of": {"face": "(0 1 0)", "termination": "Sr, with O at 0.17 Å beneath it as cut"}, "method": {"name": "r²SCAN+U (U = 2.3 eV on Co) on a slab, with HSE06 for the band edges that are marked so", "program": "dft", "known_error": "Magnets with a gap are untested, and on ten faces of other crystals ionisation energies were on average 0.8 eV too low in r²SCAN and 0.4 eV off in HSE06, and up to 1.7 and 1.1 too low. No slab in those tests had a U."}, "notes": ["The slab was started in the crystal's magnetic order, and no other was tried at the face.", "The band edges are the crystal's own, and leave out the face's states in the gap.", "The moments are sizes, for each element's outermost atoms, however deep those lie. Each is within a sphere whose radius is about 0.4 of its atom's shortest bond, so a change in that bond at the face changes the value by that alone.", "The cut breaks 15.2 Sr–O (2.48 to 3.04 Å) and 1.9 Co–O (2.05 Å) bonds per nm², for the two new faces together.", "The slab is bare and stoichiometric. A learned potential (PET-OMat) chose its cut and starting positions, from which r²SCAN+U relaxed it, with its middle held. A reconstruction may have been missed.", "The remaining notes are on the crystal's structure and ground state.", "In our tests on oxides, the gap in r²SCAN with a U missed measured ones by 0.5 eV on average, and was about as often too wide as too narrow.", "r²SCAN+U can choose the wrong magnetic order, or give one to a crystal that really has none."], "caution": "Some of these results are doubtful; see the notes after them.", "values": {"surface_energy_J_per_m2": 0.63, "ionisation_energy_eV": 5.38, "electron_affinity_eV": 1.59, "ionisation_energy_hse06_eV": 5.93, "electron_affinity_hse06_eV": 0.99, "gap_at_face_eV": 3.62, "filled_surface_states_above_valence_top_eV": 0.17, "tensile_surface_stress_averaged_over_directions_N_per_m": 0.4, "outer_atoms_move_out_from_slab_middle_A": {"Sr": -0.36}, "moment_within_spheres_of_topmost_atoms_μB": {"Co": 2.55}, "their_moment_within_spheres_in_the_crystal_μB": {"Co": 2.62}}, "structure": {"cell": {"a": 11.716, "b": 10.018, "c": 9.068, "beta": 97.35}, "sites": [["Sr", "4e", 0.1515, 0.1497, 0.6677], ["Sr", "4e", 0.1896, 0.728, 0.3376], ["Sr", "4e", 0.4946, 0.6139, 0.6965], ["Co", "2a", 0, 0, 0], ["Co", "4e", 0.3239, 0.1092, 0.3734], ["P", "4e", 0.0417, 0.0699, 0.2928], ["P", "4e", 0.2868, 0.0729, 0.9903], ["P", "4e", 0.3737, 0.6032, 0.0645], ["O", "4e", 0.0207, 0.1549, 0.1452], ["O", "4e", 0.0576, 0.575, 0.7393], ["O", "4e", 0.0657, 0.5843, 0.1296], ["O", "4e", 0.1485, 0.124, 0.3898], ["O", "4e", 0.165, 0.0199, 0.9318], ["O", "4e", 0.2951, 0.7106, 0.1154], ["O", "4e", 0.2918, 0.1281, 0.1478], ["O", "4e", 0.3161, 0.1864, 0.8848], ["O", "4e", 0.3412, 0.0414, 0.6041], ["O", "4e", 0.3605, 0.6043, 0.8913], ["O", "4e", 0.3735, 0.5389, 0.4723], ["O", "4e", 0.5022, 0.132, 0.3637]], "relaxed_in": "r²SCAN+U (U = 2.3 eV on Co)", "starting_structure": "a measured one from the Crystallography Open Database", "slab": {"atoms": 234, "thickness_A": 30.1, "surface_cell": {"a": 9.07, "b": 11.72, "gamma": 82.6}}}, "ground_state": {"method": "r²SCAN+U", "program": "dft", "energy_above_hull_meV_per_atom": 0, "magnetic_order": "ferrimagnetic", "kind_of_order_is_decided_in_this_method": false}, "notes_on_the_results": {"notes": ["In HSE06 the crystal and the slab may have their open shells in different states, so its band edges are less sure.", "In the slab's middle, the orbitals that have a U started from the crystal's own filling. Near its faces they went on from a thinner slab's, which had started from that too. The free atoms were slightly shaken. Some or all of the outer Co ions ended in another filling than the crystal's. The outer ions' other fillings weren't searched, and one may lie lower.", "The remaining notes are on the crystal's structure and ground state.", "The magnetic order is undecided, since the lowest states are too close to rank with confidence."]}, "run_times": {"this_property": ["The learned potential PET-OMat, first guess at the structure, which DFT may not use (78 atoms): 17 s on 4 vCPUs (AMD EPYC).", "The learned potential PET-OMat, screening and relaxations of candidate slabs, 5 runs: from 9 s (at most 96 atoms) to 25 min (at most 200 atoms, 9 faces) on 16 vCPUs (AMD EPYC), summing to 42 min.", "r²SCAN+U relaxation in a fixed cell, 10 runs (spin-polarised): from 2.1 min (78 atoms, 4 k-points, cell with vacuum, 7 steps) to 18 min (156 atoms, 4 k-points, cell with vacuum, 17 steps) on 16 vCPUs, summing to 71 min.", "r²SCAN+U relaxation in a fixed cell (234 atoms, 4 k-points, spin-polarised, cell with vacuum, 14 steps): 25 min on 32 vCPUs (Intel Xeon).", "r²SCAN+U single point, 17 runs (spin-polarised): from 48 s (78 atoms, 4 k-points, cell with vacuum) to 14 min (234 atoms, 4 k-points, cell with vacuum) on 16 vCPUs, summing to 75 min.", "r²SCAN+U single point (234 atoms, 24 k-points, spin-polarised, cell with vacuum): 44 min on 32 vCPUs (AMD EPYC).", "r²SCAN+U single point with band energies, 6 runs (spin-polarised): from 29 s (78 atoms, 6 k-points, bands at 1 k-point) to 28 min (234 atoms, 6 k-points, bands at 14 k-points, cell with vacuum) on 16 vCPUs, summing to 69 min.", "HSE06 single point with band energies (78 atoms, 4 k-points, bands at 4 k-points, spin-polarised): 3.0 min on 32 vCPUs (AMD EPYC).", "HSE06 single point, 3 runs (4 k-points, spin-polarised, cell with vacuum): from 2.2 h (78 atoms) to 11 h (156 atoms) on 32 vCPUs, summing to 16 h.", "Together these used 609 vCPU-hours.", "These runs were for 5 cuts of its faces together."]}}